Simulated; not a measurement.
{"formula": "Bi3Se4", "space_group": "R-3m", "property": "plasma frequency and Fermi velocity", "method": {"name": "r²SCAN+rVV10", "program": "The DFT code and BoltzTraP2 26.3.1", "known_error": "In our tests on 28 metals, its plasma frequencies missed the measured ones by 13% in the median and were mostly too high, most of all in the magnets Fe and FeSn, at 1.7 and 2.6 times the measured."}, "notes": ["BoltzTraP2 interpolated the bands from 765 irreducible k-points. The sums over the Fermi surface are at 300 K, without spin–orbit coupling. The plasma frequency is Drude's, unscreened. All electrons are taken to have one mean free path λ, which isn't calculated. Correlations that make electrons heavier are left out."], "values": {"plasma_frequency_eV": 3.1, "rms_fermi_velocity_1e5_m_per_s": 5.4, "resistivity_times_mean_free_path_1e-16_ohm_m2": 30.4, "lowest_plasma_frequency_eV": 1.83, "highest_plasma_frequency_eV": 3.57, "resistivity_times_mean_free_path_along_best_axis_1e-16_ohm_m2": 24.7, "resistivity_times_mean_free_path_along_worst_axis_1e-16_ohm_m2": 55.8}, "structure": {"cell": {"a": 4.324, "c": 37.704}, "sites": [["Bi", "3a", 0, 0, 0], ["Bi", "6c", 0, 0, 0.4281], ["Se", "6c", 0, 0, 0.1313], ["Se", "6c", 0, 0, 0.2905]], "relaxed_in": "r²SCAN+rVV10", "starting_structure": "a calculated one from the Materials Project"}, "ground_state": {"method": "r²SCAN+rVV10", "program": "dft", "energy_above_hull_meV_per_atom": 76, "magnetic_order": "none"}, "notes_on_the_results": {"notes": ["The plasma frequency is 3.57 eV in the ab plane and 1.83 along c, with a root mean square of 3.10.", "The resistivity times λ is 24.7 × 10⁻¹⁶ Ω m² in the ab plane and 55.8 along c, with a harmonic mean of 30.4."]}, "run_times": {"this_property": ["r²SCAN+rVV10 single point with band energies (7 atoms, 338 k-points, bands at 49 k-points): 32 s on 4 vCPUs (Intel Xeon).", "r²SCAN+rVV10 single point with band energies, 6 runs (7 atoms, 338 k-points): from 7 s (bands at 111 k-points) to 61 s (bands at 765 k-points) on 16 vCPUs, summing to 2.0 min.", "BoltzTraP2, band interpolation and Boltzmann transport, 4 runs (7 atoms, 4 bands): from 4 s (111 irreducible k-points) to 8 s (765 irreducible k-points) on 4 vCPUs (AMD EPYC), summing to 23 s.", "Together these used 36 vCPU-minutes."]}}